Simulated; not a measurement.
{"formula": "Sr3CaTi4O12", "space_group": "C2", "property": "quasiparticle band gap", "method": {"name": "G₀W₀ from r²SCAN with the DFT code's correction for the incomplete basis, without phonons or spin–orbit coupling, but for the values that name the coupling", "program": "The DFT code, with the basis correction from", "known_error": "In our tests on 28 compounds of Ti, V or Cr, G₀W₀ from r²SCAN with the basis correction and the self-energy's diagonal alone missed 9 measured band gaps by 0.3 eV on average (by 6% in the median) and by 0.9 at worst, and was too wide in 7 and too narrow in 2. It lay from 0.27 eV below to 2.61 eV above the 19 measured optical gaps, which excitons can lower, and differed from them by 32% in the median. Spin–orbit coupling was included in 24 of those tests."}, "notes": ["Whether the gap is direct is left open, since the calculated cell is nearly 4 copies of a smaller one, whose bands it folds together.", "For the gap with spin–orbit coupling, each band edge is moved as the coupling moves it in r²SCAN.", "Excitons absorb light below this gap: by some tens of meV in a covalent semiconductor, by up to several tenths of an eV in an oxide, and by 1 to 4 eV where molecular ions or separate groups, such as NO₂⁻ or VO₄³⁻, hold them."], "values": {"band_gap_eV": 3.72, "gap_type": null, "least_direct_gap_eV": null, "numerical_error_eV": 0.25, "quasiparticle_weight_at_valence_top": 0.74, "quasiparticle_weight_at_conduction_bottom": 0.75, "gap_between_the_same_states_in_r²SCAN_eV": 2.52, "gap_between_the_same_states_with_bare_exchange_eV": 14.7, "band_gap_with_spin_orbit_eV": 3.72}, "structure": {"cell": {"a": 9.505, "b": 5.522, "c": 9.495, "beta": 109.28}, "sites": [["Sr", "2a", 0, 0, 0], ["Sr", "4c", 0.2499, 1.0025, 0.7498], ["Ca", "2b", 0, 0.4925, 0.5], ["Ti", "4c", 0.1251, 0.4971, 0.873], ["Ti", "4c", 0.1259, 0.9956, 0.3763], ["O", "2a", 0, 0.4681, 0], ["O", "2b", 0, 0.9411, 0.5], ["O", "4c", 0.0133, 0.2571, 0.7363], ["O", "4c", 0.0134, 0.7553, 0.2415], ["O", "4c", 0.2271, 0.2718, 0.5088], ["O", "4c", 0.2398, 0.761, 0.0085], ["O", "4c", 0.25, 0.5491, 0.7489]], "relaxed_in": "r²SCAN", "starting_structure": "a calculated one from the Materials Project"}, "ground_state": {"method": "r²SCAN", "program": "dft", "energy_above_hull_meV_per_atom": 10, "band_gap_eV": 2.52, "magnetic_order": "none"}, "notes_on_the_results": {"notes": ["On 32 k-points, with the screening and the empty bands cut off at 100 eV, G₀W₀'s gap is an unconverged 3.76 eV between the final edge states. Extrapolating the mesh, from 15 and 32 points, changes that by 0.00 eV. The DFT code's own correction for the incomplete basis, taken from two further runs on that finer mesh, one without it and one with it and with the program's own choice of bands and screening cutoff, changes it by −0.04 eV. An edge lies between the mesh's points, where the correction is interpolated. The numerical error is about ±0.25 eV, mostly from the basis. The basis's share of that error isn't measured for this crystal, but is taken as 40% of the correction, and at least 0.25 eV.", "The compact d levels of Ti converge very slowly with the basis in GW, so where they form a band edge, the gap rests on the DFT code's correction for that basis, and may be off by a few tenths of an eV. Its accuracy isn't established for Ti, where the error may be larger.", "Spin–orbit coupling changes r²SCAN's gap by under 0.02 eV.", "As is usual, this G₀W₀ takes only the self-energy's diagonal, and linearises the quasiparticle equation. The weights Z are from the runs without the basis correction.", "The DFT code gives the quasiparticle levels and their correction for the basis, and our own scripts extrapolate them in k-points and interpolate them onto a denser mesh of k-points."]}, "run_times": {"this_property": ["G₀W₀@r²SCAN quasiparticle energies with their ground state (20 atoms, 15 k-points, 614 bands, 100 eV screening cutoff): 99 s on 4 vCPUs (Intel Xeon).", "G₀W₀@r²SCAN quasiparticle energies with their ground state (20 atoms, 32 k-points, 614 bands, 100 eV screening cutoff): 75 s on 16 vCPUs (AMD EPYC).", "r²SCAN single point with band energies, 2 runs (20 atoms, 48 k-points): 17 s (bands at 5 k-points) and 22 s (bands at 1 k-point) on 4 vCPUs.", "G₀W₀@r²SCAN quasiparticle energies without the basis correction, with their ground state (20 atoms, 32 k-points, 614 bands, 100 eV screening cutoff): 5.2 min on 4 vCPUs (Intel Xeon).", "G₀W₀@r²SCAN quasiparticle energies with the basis correction, with their ground state (20 atoms, 32 k-points, 433 bands, 100 eV screening cutoff): 8.7 min on 4 vCPUs (Intel Xeon).", "r²SCAN+SOC single point with band energies (20 atoms, 48 k-points, with a search for the band edges over many further k-points): 92 s on 16 vCPUs (Intel Xeon).", "Together these used 1.8 vCPU-hours."]}}